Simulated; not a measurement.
{"material": "amorphous SiO₂/largely crystalline HfO₂ with an oxide layer of 75% V and 25% Mg", "family": "dipole layers between amorphous silica and largely crystalline hafnia", "design": {"dopant": "Mg", "codopant": "V", "share": 75}, "added_cations_1e14_per_cm2": {"Mg": 1.81, "V": 5.44}, "method": "Learned potentials made this structure. NEP89 quenched the two films, and PET-MAD relaxed them, and then, with every mass set to 25 u, melted the middle of the stack at 5000 K, held it at 3200 K for 4.5 ps, cooled it to 1400 K in 9 ps and then to 100 K, and relaxed it. r²SCAN at 500 eV (PAW, Γ point, dipole correction) then relaxed it for up to 12 steps, towards 0.12 eV/Å. Atoms tagged 0 stayed where the potentials put them, and those tagged 2 moved as one body. The undoped stacks' and crystalline oxides' values were calculated beforehand in the DFT code, with the same PAW files. A threshold shift is the vacuum step of a blank, which is the same stack with a layer of HfO₂, less this stack's.", "check_against_measurements": "This method missed its check: for six elements, differences between mean shifts were 0.32 V off, where 0.25 was allowed and predicting no change gives 0.44. That supports a large change's direction, and not its size. The other quantities are unchecked. No measured shift was compared for V.", "limits": "There is no silicon channel, gate metal or fixed charge, and the layer was put at the interface by hand. The potentials have no explicit long-range electrostatics. PET-MAD's energies favour large dipoles more than r²SCAN's do, so it probably exaggerates differences between layers. The slab's free faces can set its gap. The melt's height is fixed by an assumed volume for each oxide, which the added thickness mostly repeats.", "note": "This is one small glass. Its step scatters from glass to glass by 0.6 to 1.2 V, depending on the layer, so only the mean of many is a prediction. A state's shares are as the DFT code divides it among the atoms, and another division would give other shares.", "zero_of_the_shifts": "The blank only adds HfO₂ to HfO₂, which should shift nothing, yet its vacuum step lies 0.26 ± 0.05 V from that of the stack with no layer, for an unknown cause. So the zero of these shifts is unsure by about that much, and those from the blank were mostly more negative than the measured ones. This layer's mean shift is negative from the blank and positive from the stack with no layer, so the calculation doesn't show which way it moves a threshold.", "threshold_shift_of_all_cells_V": {"mean": -0.154, "standard_error": 0.07, "cells": 122, "mean_from_the_stack_with_no_layer": 0.121}, "r2SCAN": {"vacuum_step_hafnia_less_silica_eV": -1.424, "slab_gap_eV": 1.931, "highest_filled_state_shares": {"Si": 0.0, "O": 0.94, "Hf": 0.05, "V": 0.0, "Mg": 0.0}, "lowest_empty_state_shares": {"Si": 0.0, "O": 0.24, "Hf": 0.04, "V": 0.72, "Mg": 0.0}, "threshold_shift_V": 0.264, "largest_force_left_eV_per_angstrom": 0.084, "dopants": {"Mg": {"effective_coordination_number": 4.55, "oxygen_bond_angstrom": 2.02, "share_of_its_oxygens_on_Si": 0.5, "share_of_its_oxygens_on_Hf": 0.4}, "V": {"effective_coordination_number": 3.96, "oxygen_bond_angstrom": 1.726, "share_of_its_oxygens_on_Si": 0.19, "share_of_its_oxygens_on_Hf": 0.69}}, "Si_O_Si_bridges": 44, "oxygens_on_one_Si": 8, "O_O_bonds": 0}, "structure_from_the_learned_potentials": {"cell_angstrom": [10.5, 10.5, 30.0], "elements": "Si Si O O Si O Si O Si Si O O O O O O Si O O Si O O Si O O O O O Si O O O O Si O O Si Si O O Si O Si Si O O Si Si O O O O O O Si O O O O O O O Si O O Si O Si Si O O Si O O O O O O Hf O Hf O O O Hf O O O O O O O Hf O O Hf O O O Hf O Hf Hf Hf Hf O Hf O Hf Hf O Hf O O O O O Hf O O Hf Hf O O Hf Hf O O O O O O O O O Hf Hf O O O Hf O Hf Hf O O O O O O O V O V O O O O V V O O O Mg Mg O O V V", "tags": "0101000011100001110111100100111111100110000111000101011000111001111011102221111221112111112212221111212212212112212121122121211112111222112111121111111111111111111111111", "positions_angstrom": [[4.026, 0.804, 6.287], [7.871, 4.343, 11.274], [7.85, 9.579, 5.441], [7.878, 5.523, 10.119], [6.425, 9.243, 6.198], [7.815, 1.216, 8.655], [9.622, 6.257, 6.116], [5.628, 2.714, 8.934], [6.454, 7.896, 11.63], [2.605, 2.636, 10.947], [0.901, 5.857, 11.816], [0.784, 2.546, 5.596], [5.471, 4.987, 5.647], [0.204, 5.222, 5.416], [9.85, 6.064, 7.735], [6.225, 7.611, 10.032], [6.786, 1.929, 9.782], [1.959, 9.805, 9.57], [6.724, 6.075, 7.708], [6.599, 6.168, 9.335], [10.441, 4.355, 9.84], [3.453, 3.822, 10.278], [0.223, 4.438, 11.439], [9.876, 7.841, 5.769], [8.093, 5.905, 5.606], [3.371, 1.888, 12.111], [2.8, 4.302, 5.535], [1.184, 4.244, 7.609], [6.168, 5.544, 13.39], [5.991, 1.104, 10.961], [1.488, 6.353, 9.278], [2.082, 1.832, 9.637], [7.156, 3.446, 15.84], [4.641, 3.986, 9.221], [5.394, 5.246, 9.826], [3.598, 0.368, 7.82], [8.024, 10.09, 8.564], [1.194, 7.016, 10.731], [5.66, 6.878, 12.586], [4.524, 2.376, 6.131], [1.084, 0.961, 5.899], [5.212, 10.276, 5.814], [9.383, 9.387, 6.011], [9.098, 8.654, 11.141], [9.268, 4.353, 12.115], [4.839, 0.419, 13.643], [1.238, 4.073, 5.997], [2.177, 0.593, 8.609], [4.113, 4.438, 7.788], [9.899, 0.192, 18.298], [6.049, 7.687, 5.8], [2.396, 7.911, 11.276], [2.629, 0.649, 5.418], [8.295, 9.469, 10.002], [5.142, 0.2, 12.044], [6.734, 9.429, 7.801], [9.28, 9.691, 7.616], [1.032, 0.646, 7.487], [7.781, 2.94, 10.512], [1.363, 3.33, 11.843], [10.364, 7.916, 10.526], [10.432, 10.447, 5.318], [4.257, 4.004, 6.23], [3.802, 2.44, 15.071], [6.609, 4.441, 12.282], [2.448, 9.518, 11.09], [9.401, 9.663, 12.325], [0.467, 5.274, 8.629], [4.505, 0.975, 15.156], [8.051, 7.631, 11.846], [1.498, 10.223, 12.198], [6.55, 6.152, 6.114], [5.574, 9.782, 23.87], [8.039, 8.362, 22.528], [3.024, 9.905, 23.984], [10.157, 7.152, 15.077], [2.593, 6.391, 15.934], [0.278, 1.322, 21.882], [0.056, 0.491, 16.162], [0.047, 9.933, 24.027], [9.875, 1.359, 23.674], [10.159, 7.548, 17.945], [0.332, 8.139, 21.968], [7.465, 8.965, 17.977], [9.642, 4.696, 23.541], [1.345, 9.455, 16.301], [4.379, 3.351, 20.065], [7.501, 1.302, 18.652], [1.0, 4.797, 18.187], [0.284, 4.652, 21.884], [3.135, 6.563, 23.911], [8.063, 4.51, 22.357], [5.895, 1.835, 19.934], [0.639, 3.022, 23.82], [8.508, 6.388, 24.002], [6.795, 9.967, 22.301], [9.672, 2.771, 19.306], [1.091, 1.19, 14.547], [5.501, 5.064, 21.886], [10.242, 4.68, 19.903], [5.603, 1.306, 22.065], [0.529, 8.048, 19.736], [4.278, 8.245, 23.422], [1.968, 3.018, 22.295], [5.234, 7.78, 19.643], [2.791, 8.272, 22.008], [1.68, 9.968, 22.377], [8.264, 4.862, 18.96], [4.33, 1.059, 23.675], [0.657, 1.303, 19.51], [1.612, 3.124, 20.176], [9.7, 8.038, 23.579], [0.448, 6.448, 23.883], [5.364, 8.404, 21.662], [2.869, 4.81, 22.067], [4.457, 9.318, 18.53], [5.856, 1.749, 24.682], [2.938, 4.617, 19.415], [6.196, 3.363, 18.397], [8.726, 2.968, 24.383], [7.004, 6.337, 22.484], [1.057, 7.511, 16.46], [8.114, 0.878, 22.953], [8.721, 1.52, 16.374], [4.398, 4.946, 23.576], [3.573, 4.676, 15.699], [3.592, 4.322, 17.597], [2.126, 8.266, 18.292], [9.044, 9.005, 19.964], [3.554, 3.023, 23.745], [1.162, 9.961, 20.358], [6.736, 10.264, 20.269], [6.929, 3.088, 20.856], [5.627, 6.775, 23.858], [2.808, 1.154, 22.153], [1.762, 6.472, 22.313], [8.193, 6.983, 18.66], [1.668, 3.95, 15.266], [6.086, 4.301, 24.362], [2.435, 0.58, 18.455], [8.097, 3.101, 17.82], [1.558, 6.238, 20.21], [6.072, 4.806, 19.844], [6.916, 2.816, 23.443], [6.145, 6.574, 18.34], [8.12, 6.446, 16.699], [9.652, 4.019, 16.506], [7.488, 1.415, 13.753], [7.607, 8.427, 14.899], [3.699, 10.385, 16.099], [6.969, 6.752, 20.494], [3.027, 9.757, 17.649], [10.022, 1.639, 12.483], [8.392, 6.996, 15.149], [3.987, 9.916, 11.251], [0.899, 2.148, 17.288], [9.574, 6.549, 20.175], [4.996, 5.101, 14.388], [7.343, 1.864, 15.336], [8.153, 10.085, 18.981], [5.933, 1.024, 15.952], [9.604, 10.25, 14.629], [6.281, 9.431, 12.208], [2.322, 2.451, 13.723], [7.863, 9.89, 13.599], [4.23, 6.111, 19.866], [7.593, 5.832, 14.128], [0.128, 0.362, 13.163], [0.746, 3.768, 16.75]]}, "structure_after_r2SCAN": {"cell_angstrom": [10.5, 10.5, 30.0], "elements": "Si Si O O Si O Si O Si Si O O O O O O Si O O Si O O Si O O O O O Si O O O O Si O O Si Si O O Si O Si Si O O Si Si O O O O O O Si O O O O O O O Si O O Si O Si Si O O Si O O O O O O Hf O Hf O O O Hf O O O O O O O Hf O O Hf O O O Hf O Hf Hf Hf Hf O Hf O Hf Hf O Hf O O O O O Hf O O Hf Hf O O Hf Hf O O O O O O O O O Hf Hf O O O Hf O Hf Hf O O O O O O O V O V O O O O V V O O O Mg Mg O O V V", "tags": "0101000011100001110111100100111111100110000111000101011000111001111011102221111221112111112212221111212212212112212121122121211112111222112111121111111111111111111111111", "positions_angstrom": [[4.026, 0.804, 6.287], [7.964, 4.326, 11.247], [7.85, 9.579, 5.441], [7.938, 5.503, 10.095], [6.425, 9.243, 6.198], [7.815, 1.216, 8.655], [9.622, 6.257, 6.116], [5.628, 2.714, 8.934], [6.689, 7.891, 11.594], [2.602, 2.649, 10.9], [0.877, 5.962, 11.774], [0.784, 2.546, 5.596], [5.471, 4.987, 5.647], [0.204, 5.222, 5.416], [9.85, 6.064, 7.735], [6.342, 7.612, 10.023], [6.822, 1.955, 9.745], [2.075, 9.851, 9.64], [6.724, 6.075, 7.708], [6.651, 6.156, 9.33], [10.46, 4.371, 9.852], [3.49, 3.828, 10.275], [0.281, 4.497, 11.438], [9.876, 7.841, 5.769], [8.093, 5.905, 5.606], [3.333, 1.83, 12.032], [2.8, 4.302, 5.535], [1.184, 4.244, 7.609], [6.469, 5.601, 13.386], [6.092, 1.086, 10.914], [1.549, 6.317, 9.225], [2.048, 1.884, 9.578], [7.501, 3.564, 15.692], [4.665, 4.003, 9.215], [5.438, 5.248, 9.832], [3.598, 0.368, 7.82], [8.024, 10.09, 8.564], [1.303, 7.039, 10.648], [5.909, 6.913, 12.595], [4.524, 2.376, 6.131], [1.084, 0.961, 5.899], [5.212, 10.276, 5.814], [9.383, 9.387, 6.011], [9.274, 8.699, 11.07], [9.342, 4.312, 12.116], [5.093, 0.501, 13.545], [1.238, 4.073, 5.997], [2.177, 0.593, 8.609], [4.113, 4.438, 7.788], [10.276, 0.289, 18.198], [6.049, 7.687, 5.8], [2.611, 7.813, 11.133], [2.629, 0.649, 5.418], [8.37, 9.511, 10.005], [5.373, 0.124, 11.993], [6.734, 9.429, 7.801], [9.28, 9.691, 7.616], [1.032, 0.646, 7.487], [7.836, 2.942, 10.473], [1.468, 3.461, 11.838], [10.56, 8.046, 10.402], [10.432, 10.447, 5.318], [4.257, 4.004, 6.23], [4.089, 2.53, 14.96], [6.734, 4.439, 12.292], [2.666, 9.43, 11.087], [9.595, 9.645, 12.3], [0.467, 5.274, 8.629], [4.812, 1.079, 15.05], [8.282, 7.604, 11.74], [1.768, 9.956, 12.333], [6.55, 6.152, 6.114], [6.016, 9.867, 23.727], [8.482, 8.448, 22.385], [3.466, 9.99, 23.841], [10.493, 7.292, 14.911], [2.91, 6.466, 15.841], [0.71, 1.423, 21.739], [0.361, 0.584, 16.041], [0.489, 10.018, 23.884], [10.318, 1.444, 23.531], [10.588, 7.603, 17.808], [0.768, 8.21, 21.826], [7.965, 9.119, 17.719], [10.085, 4.781, 23.398], [1.679, 9.587, 16.169], [4.786, 3.433, 19.951], [7.886, 1.399, 18.535], [1.382, 4.859, 18.089], [0.736, 4.753, 21.755], [3.577, 6.648, 23.768], [8.506, 4.596, 22.214], [6.293, 1.927, 19.812], [1.081, 3.107, 23.677], [8.95, 6.473, 23.858], [7.237, 10.052, 22.158], [10.054, 2.863, 19.192], [1.292, 1.298, 14.411], [5.949, 5.136, 21.752], [10.628, 4.758, 19.795], [6.045, 1.391, 21.922], [0.932, 8.13, 19.601], [4.721, 8.33, 23.279], [2.411, 3.103, 22.152], [5.628, 7.895, 19.524], [3.234, 8.357, 21.865], [2.122, 10.053, 22.234], [8.654, 4.971, 18.825], [4.773, 1.144, 23.532], [1.056, 1.4, 19.395], [2.019, 3.205, 20.049], [10.143, 8.123, 23.436], [0.89, 6.533, 23.74], [5.805, 8.49, 21.542], [3.311, 4.895, 21.924], [4.858, 9.477, 18.443], [6.298, 1.834, 24.539], [3.339, 4.711, 19.311], [6.582, 3.461, 18.265], [9.168, 3.053, 24.24], [7.447, 6.422, 22.341], [1.402, 7.646, 16.275], [8.556, 0.963, 22.81], [9.051, 1.654, 16.257], [4.84, 5.031, 23.433], [3.886, 4.753, 15.625], [4.004, 4.416, 17.507], [2.527, 8.4, 18.152], [9.414, 9.034, 19.791], [3.997, 3.108, 23.602], [1.556, 10.042, 20.231], [7.138, 10.305, 20.114], [7.351, 3.183, 20.708], [6.069, 6.86, 23.715], [3.251, 1.239, 22.01], [2.204, 6.557, 22.17], [8.611, 7.101, 18.53], [1.975, 4.034, 15.157], [6.529, 4.386, 24.219], [2.82, 0.703, 18.363], [8.48, 3.196, 17.707], [1.991, 6.338, 20.067], [6.478, 4.902, 19.704], [7.358, 2.901, 23.3], [6.564, 6.795, 18.192], [8.53, 6.519, 16.578], [9.992, 4.119, 16.381], [7.817, 1.526, 13.613], [7.896, 8.469, 14.8], [4.045, 10.471, 15.994], [7.374, 6.843, 20.354], [3.418, 9.869, 17.565], [10.433, 1.506, 12.141], [8.739, 7.07, 15.019], [4.205, 9.814, 11.26], [1.242, 2.235, 17.169], [9.99, 6.628, 20.052], [5.371, 5.209, 14.466], [7.68, 1.988, 15.197], [8.561, 10.183, 18.817], [6.26, 1.148, 15.805], [9.849, 10.324, 14.563], [6.538, 9.425, 12.187], [2.532, 2.565, 13.669], [8.114, 9.98, 13.565], [4.667, 6.191, 19.726], [7.944, 5.886, 14.012], [0.409, 0.321, 13.059], [1.08, 3.861, 16.65]]}, "run_times": ["melt and quench of 2 cells with the learned potential PET-MAD, 64 runs (169 atoms): 4,422 to 5,879 s each on 4 vCPUs (AMD EPYC).", "r²SCAN relaxation, 128 runs (169 atoms): 109 to 1,428 s each on 16 vCPUs (AMD EPYC, Intel Xeon).", "HSE06 single point, 4 runs (169 atoms): 686 to 1,022 s each on 16 vCPUs (AMD EPYC)."]}